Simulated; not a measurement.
{"formula": "NiP", "space_group": "Cmc2_1", "property": "optical response and colour of a metal", "method": {"name": "r²SCAN", "program": "dft", "known_error": "In our tests on 21 metals, its reflectance near 633 nm missed the measured one by 4 percentage points in the median, but by 19 to 28 in copper, TiN and AuAl₂, and in an earlier test by 38 in VN."}, "notes": ["The spectrum is that of independent particles, without local fields or spin–orbit coupling. The free electrons' damping isn't calculated, but taken as 0.1 eV. The transitions between bands are smeared by 0.1 eV, and their lifetimes, which would smooth peaks and dips, are left out.", "A reflectance is a flat surface's at normal incidence, and the colour is that of its mirror reflection in daylight. They and ε are means over polarisations. The film is free-standing and has that mean ε, and the sunlight is AM1.5G. The sphere is far smaller than the wavelength, and a value for a range is a mean over photon energy.", "The lowest plasmon is taken as the first energy at which ε₁ rises through zero with an ε₂ under 2, or under 5 if that zero is sharp. The strongest peak of energy loss can lie far higher. Over 8 eV ε₁ often grazes zero, so the plasmon can be many eV wide, and another zero could have counted. Its energy hasn't been tested against measurement."], "structure": {"cell": {"a": 10.098, "b": 5.89, "c": 4.941}, "sites": [["Ni", "4a", 0, 0.0527, 0], ["Ni", "8b", 0.1463, 0.4437, 0.0303], ["P", "4a", 0, 0.3115, 0.3423], ["P", "8b", 0.1602, 0.1876, 0.6934]], "relaxed_in": "r²SCAN", "starting_structure": "a calculated one from the Materials Project"}, "values": {"unscreened_plasma_energy_of_free_electrons_eV": 2.74, "least_unscreened_plasma_energy_over_polarisations_eV": 2.08, "polarisation_of_plasmon_and_onset": "along c", "lowest_plasmon_eV": 21.53, "interband_onset_eV": null, "reflectance_percent": {"450 nm": 50, "550 nm": 53, "633 nm": 53, "650 nm": 54}, "permittivity_at_633_nm": {"ε1": 0.57, "ε2": 21}, "interband_ε2": {"0.5 eV": 82, "0.75 eV": 48, "1 eV": 34, "1.25 eV": 35, "1.5 eV": 29, "2 eV": 20, "3 eV": 14, "5 eV": 12}, "colour_CIELAB": {"L*": 78, "a*": -1, "b*": 2, "C*": 2}, "sunlight_absorbed_by_an_opaque_piece_percent": 43, "daylight_through_a_10_nm_film_percent": 22, "width_of_hyperbolic_range_eV": 0.0, "absorption_of_a_small_sphere_in_water_um2_per_um3": {"400 to 700 nm": 14, "700 to 1350 nm": 4.6}, "mean_interband_ε2_from_800_to_2500_nm": 43}, "ground_state": {"method": "r²SCAN", "program": "dft", "energy_above_hull_meV_per_atom": 45, "magnetic_order": "none"}, "notes_on_the_results": {"notes": ["The free electrons' plasma energy is 2.74 eV (2.1 along a, 2.2 along b and 3.7 along c). The plasmon is given for light polarised along c, where the crystal conducts best. That polarisation's ε₁ first rises through zero at 1.17 eV, but with an ε₂ of 27 that is too damped to count as a plasmon. The lowest zero that is sharp, or has little loss, is the plasmon at 21.53 eV.", "For light polarised along c, the ε₂ of the transitions between bands is already over 1 at 0.3 eV, the lowest energy that is looked at, so no onset is given. A clear window, in which it stays under 1 just above the plasmon, is looked for only where the plasmon lies under 5 eV.", "At 633 nm, by axis, ε is −3.6 + 25i along a, 4.0 + 19i along b and 1.3 + 17i along c. Depending on the polarisation, it reflects 60% along a, 50% along b and 50% along c, a contrast of 10 points.", "The absorption of a small sphere of it in water has no strong, clear peak between 0.5 and 5 eV, but rises to 38 μm² per μm³ by 5 eV. The sphere's plasmon needs ε₁ near −3.5 and a small ε₂.", "From 1.68 eV to 3.40 eV, ε₁ is negative for one polarisation and positive for another, and that is the widest of several such stretches. But to count as hyperbolic it has to be larger in size than ε₂ in both, and no such range is 0.05 eV wide. Within that stretch it comes nearest at 3.12 eV, where ε is −1.6 + 12i along a, −3.0 + 13i along b and 3.0 + 12i along c.", "The remaining notes are on the crystal's structure and ground state.", "Another structure of this formula, a measured one (COD 1537574) in space group Pbca, lies 28 meV per atom below the crystal."]}, "run_times": {"this_property": ["r²SCAN single point with independent-particle optics (12 atoms, 420 k-points, 78 empty bands): 59 min on 4 vCPUs (AMD EPYC)."]}}